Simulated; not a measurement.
{"formula": "C4H6B12Cs2I12N2", "space_group": "C2/m", "property": "orbital make-up of the electronic states", "method": {"name": "r²SCAN+rVV10, with Löwdin's projections of the states", "program": "our DFT code", "known_error": "In our tests on 61 crystals, our DFT code and VASP agreed within 0.05 eV on a centre and 1 point on a share nine times in ten, but another choice of orbitals often changes a share by 10 to 60% of itself, and typically moves a centre by 0.1 eV, or by 0.3 for an early metal's d and 0.7 for a metal's p."}, "notes": ["Our DFT code projects the states on free atoms' orbitals, made orthogonal by Löwdin's method, and our own script averages over energy, so counts and shares are approximate.", "A shell's centre is the mean energy of the middle 80% of its filled states, over all its element's atoms, and its marks are the means around their 10% and 90% points. Its count includes its share of the bonds, so a formally empty shell has one too.", "What a shell has below the lowest energy that is counted, as in the 2s bands of N, O and F, is left out, so its count can be short.", "Energies are from the valence-band top, and states are counted down to −12 eV, or −17 for Cs 5p. A shell may have gaps between its marks, so its centre is a mean and needn't be a level. Weight in a distant band can pull a mark far out, and the centre too.", "The shares of the highest filled and the lowest empty state are means over any states that are degenerate with them. Those within 0.3 eV can differ, since a flatter band nearby can outweigh that state.", "The rest of the states lies in shells that aren't named, such as most elements' outer s, or in no orbital, as between the atoms. Most metals' empty p shells aren't projected on, so their neighbours' counts and shares take in part of that weight.", "The empty d shell of Cs isn't projected on, so the other atoms' shares take in part of that weight.", "These states are calculated without spin–orbit coupling, which would split Cs 5p and I 5p.", "The remaining notes are on the crystal's structure and ground state.", "The gap in r²SCAN+rVV10 is typically 20 to 30% too narrow, by our tests.", "With spin–orbit coupling a gap in r²SCAN+rVV10 is usually too narrow, so it needn't be nearer the real one than the gap without."], "caution": "The crystal's structure or ground state is in some doubt; see the notes after the results.", "values": {"filled_shells": {"Cs 5p": {"electrons_per_atom": 6.0, "centre_eV": -7.39, "lower_mark_eV": -7.6, "upper_mark_eV": -7.1}, "B 2p": {"electrons_per_atom": 2.0, "centre_eV": -4.67, "lower_mark_eV": -9.1, "upper_mark_eV": -1.5}, "C 2p": {"electrons_per_atom": 2.7, "centre_eV": -5.57, "lower_mark_eV": -7.6, "upper_mark_eV": -3.1}, "N 2p": {"electrons_per_atom": 3.6, "centre_eV": -3.59, "lower_mark_eV": -5.4, "upper_mark_eV": -3.0}, "H 1s": {"electrons_per_atom": 0.6, "centre_eV": -5.84, "lower_mark_eV": -7.6, "upper_mark_eV": -3.2}, "I 5p": {"electrons_per_atom": 5.1, "centre_eV": -1.58, "lower_mark_eV": -4.0, "upper_mark_eV": -0.4}}, "shares_within_0.3_eV_of_the_valence_band_top_percent": {"I 5p": 97, "B 2p": 2, "the rest": 1}, "shares_within_0.3_eV_of_the_conduction_band_bottom_percent": {"I 5p": 49, "B 2p": 16, "the rest": 35}, "shares_of_the_highest_filled_state_percent": {"I 5p": 98, "B 2p": 1}, "shares_of_the_lowest_empty_state_percent": {"I 5p": 46, "B 2p": 16, "H 1s": 1, "the rest": 37}}, "structure": {"cell": {"a": 15.898, "b": 12.398, "c": 10.593, "beta": 122.28}, "sites": [["Cs", "4g", 0, 0.2053, 0], ["B", "4i", 0.375, 0, 0.4259], ["B", "4i", 0.4618, 0, 0.6223], ["B", "8j", 0.0502, 0.3829, 0.4847], ["B", "8j", 0.07, 0.4283, 0.6583], ["C", "4i", 0.0915, 0, 0.8115], ["C", "4i", 0.1473, 0, 0.7401], ["N", "4i", 0.0468, 0, 0.8687], ["H", "4i", 0.0966, 0, 0.619], ["H", "8j", 0.1938, 0.072, 0.7727], ["I", "4i", 0.2149, 0, 0.329], ["I", "4i", 0.4127, 0, 0.7787], ["I", "8j", 0.1119, 0.234, 0.4612], ["I", "8j", 0.1617, 0.3387, 0.8637]], "relaxed_in": "r²SCAN+rVV10", "starting_structure": "a calculated one from the Open Quantum Materials Database"}, "ground_state": {"method": "r²SCAN+rVV10", "program": "our DFT code", "energy_above_hull_meV_per_atom": 164, "magnetic_order": "none"}, "notes_on_the_results": {"notes": ["The highest energy at which Cs 5p holds most of the states is −7.30 eV, with no empty range between that and the next filled states.", "The remaining notes are on the crystal's structure and ground state.", "The ground state's band edges weren't searched for again with spin–orbit coupling, so its gap with that may be too wide."]}, "run_times": {"this_property": ["Our DFT code, r²SCAN+rVV10 single point with density of states (38 atoms, 3×3×3 k-mesh, 252-point k-mesh for the density of states): 4.5 min on 16 vCPUs (AMD EPYC)."]}}